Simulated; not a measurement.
{"formula": "K2CN2", "space_group": "C2/m", "property": "electric field gradients and quadrupole couplings", "method": {"name": "r²SCAN", "program": "dft", "known_error": "In our tests on 74 crystals, 83 quadrupole couplings of various elements lay typically 10% from the measured ones, and within 25% four times in five, though small ones can be far off."}, "notes": ["The gradients are for atoms at rest. Vzz is the tensor's principal value of largest size. A coupling is the size of eQVzz/h, for the isotope's tabulated quadrupole moment Q (Stone, IAEA, INDC(NDS)-0833, 2021).", "The remaining notes are on the crystal's structure and ground state.", "The gap in r²SCAN is typically 20 to 30% too narrow, by our tests."], "caution": "The crystal's structure or ground state is in some doubt; see the notes after the results.", "structure": {"cell": {"a": 5.784, "b": 5.686, "c": 5.74, "beta": 108.41}, "sites": [["K", "4i", 0.3239, 0, 0.7127], ["C", "2a", 0, 0, 0], ["N", "4i", 0.1606, 0, 0.2021]], "relaxed_in": "r²SCAN", "starting_structure": "a calculated one from the Materials Project"}, "values": {"sites": {"K": {"Vzz_1e21_V_per_m2": 1.38, "asymmetry": 0.45, "isotope": "39K", "quadrupole_coupling_size_MHz": 2.01, "highest_NQR_line_MHz": 1.04}, "C": {"Vzz_1e21_V_per_m2": -3.87, "asymmetry": 0.02}, "N": {"Vzz_1e21_V_per_m2": 1.1, "asymmetry": 0.57, "Vzz_axis": "towards a neighbouring C", "isotope": "14N", "quadrupole_coupling_size_MHz": 0.544, "highest_NQR_line_MHz": 0.486}}}, "ground_state": {"method": "r²SCAN", "program": "dft", "energy_above_hull_meV_per_atom": 0, "magnetic_order": "none"}, "notes_on_the_results": {"notes": ["By Löwdin's projections, N's p orbital along the axis of Vzz holds 1.39 electrons, and the two across it 1.46 each on average. These counts move charge from anions to cations, so they compare only between sites with like neighbours, and to about 0.03 electron. In our tests an imbalance of under 0.2 electron followed the gradient poorly.", "The remaining notes are on the crystal's structure and ground state.", "Learned potentials relaxed some other structures of this formula and put them higher, and DFT didn't calculate them, so one may still be lower."]}, "run_times": {"this_property": ["r²SCAN single point with electric field gradients (5 atoms, 484 k-points): 6 s on 4 vCPUs (AMD EPYC).", "r²SCAN single point (5 atoms, 484 k-points): 8 s on 4 vCPUs (AMD EPYC).", "Together these used 56 vCPU-seconds."]}}